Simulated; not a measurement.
{"formula": "Y5IrAu2", "space_group": "Pbam", "property": "orbital make-up of the electronic states", "method": {"name": "r²SCAN, with Löwdin's projections of the states", "program": "our DFT code", "known_error": "In our tests on 61 crystals, our DFT code and VASP agreed within 0.05 eV on a centre and 1 point on a share nine times in ten, but another choice of orbitals often changes a share by 10 to 60% of itself, and typically moves a centre by 0.1 eV, or by 0.3 for an early metal's d and 0.7 for a metal's p."}, "notes": ["Our DFT code projects the states on free atoms' orbitals, made orthogonal by Löwdin's method, and our own script averages over energy, so counts and shares are approximate.", "A shell's centre is the mean energy of the middle 80% of its filled states, over all its element's atoms, and its marks are the means around their 10% and 90% points. Its count includes its share of the bonds, so a formally empty shell has one too.", "Energies are from the Fermi level, and states are counted down to −12 eV, or −17 for Y 4d. A shell may have gaps between its marks, so its centre is a mean and needn't be a level. Weight in a distant band can pull a mark far out, and the centre too.", "Densities of states are of both spins, and are converged to about 5%, except beside narrow peaks and in dips. Those at the Fermi level are averaged over about 0.1 eV, so beside a steep edge they take in its tail.", "The rest of the states lies in shells that aren't named, such as most elements' outer s, or in no orbital, as between the atoms. Most metals' empty p shells aren't projected on, so their neighbours' counts and shares take in part of that weight.", "The d shell of Y is wide enough to take in part of the neighbours' states, so its weight in the filled states and at the Fermi level can be too high.", "These states are calculated without spin–orbit coupling, which would split Au 5d and Ir 5d."], "caution": "The crystal's structure or ground state is in some doubt; see the notes after the results.", "structure": {"cell": {"a": 7.33, "b": 11.695, "c": 4.72}, "sites": [["Y", "2a", 0, 0, 0], ["Y", "4g", 0.1544, 0.2955, 0], ["Y", "4h", 0.1798, 0.5863, 0.5], ["Ir", "2c", 0, 0.5, 0], ["Au", "4h", 0.0645, 0.8374, 0.5]], "relaxed_in": "r²SCAN", "starting_structure": "a calculated one from the Alexandria database"}, "values": {"filled_shells": {"Y 4d": {"electrons_per_atom": 2.1, "centre_eV": -2.03, "lower_mark_eV": -4.9, "upper_mark_eV": -0.3}, "Ir 5d": {"electrons_per_atom": 8.1, "centre_eV": -2.95, "lower_mark_eV": -3.2, "upper_mark_eV": -2.3}, "Au 5d": {"electrons_per_atom": 9.5, "centre_eV": -5.05, "lower_mark_eV": -5.3, "upper_mark_eV": -4.6}}, "states_at_the_fermi_level_per_eV_per_atom": 0.8, "mean_states_per_eV_per_atom_in_ranges_from_the_fermi_level": {"−1.5 to 0 eV": 0.61, "−0.3 to 0 eV": 0.73, "0 to 0.3 eV": 0.75, "0 to 1.5 eV": 0.92}, "shares_at_the_fermi_level_percent": {"Y 4d": 71, "Au 5d": 2, "Ir 5d": 2, "the rest": 25}, "states_at_the_fermi_level_per_eV_per_atom_of_its_element": {"Y 4d": 0.91, "Ir 5d": 0.11, "Au 5d": 0.067}}, "ground_state": {"method": "r²SCAN", "program": "our DFT code", "energy_above_hull_meV_per_atom": 13, "magnetic_order": "none"}, "notes_on_the_results": {"notes": ["Within 1.5 eV of the Fermi level the density of states, per eV and atom and averaged over about 0.1 eV, is highest (1.36) at +0.90 eV. Within 1.5 eV of the Fermi level it is lowest (0.37) at −1.10 eV.", "The remaining notes are on the crystal's structure and ground state.", "Another structure of this formula, one built by analogy with a form of Ce₅IrGe₂, in space group Pnma, lies 13 meV per atom below the crystal."]}, "run_times": {"this_property": ["Our DFT code, r²SCAN single point with density of states (16 atoms, 120 k-points, 756-point k-mesh for the density of states): 1.7 min on 16 vCPUs (Intel Xeon)."]}}